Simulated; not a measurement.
{"film": "amorphous GeO₂", "guest": "Nb", "charge": "+1", "method": "Plane-wave PAW DFT in our DFT code, at Γ, in fixed periodic cells with one added atom of the guest. Many starts were proposed by a learned potential, and r²SCAN found every structure here, with a cutoff of 330 eV, coarse grids and a held total spin. Energies are single points at those structures, with a free spin and the program's search for lower electronic states, in r²SCAN, r²SCAN+rVV10 and PBEsol at 570 eV, and in HSE06 and DD-PBE0 at 510 eV. (The cutoffs are smooth, and the program's warnings quote their upper ends, 10% higher.) Another method may prefer another site, spin or path than r²SCAN's. DD-PBE0 is PBE0 with 1/ε∞ of exact exchange, here 0.4. A full shell with a wide gap was tested for a magnetic state only in r²SCAN. There is no spin–orbit coupling, and no thermal or zero-point term. A cell's highest filled and lowest empty Kohn–Sham levels are given where they lie at the guest, shifted for its images, which can put them outside the gap.", "cells": "The film is modelled by 6 periodic cells, with no surface, which were chosen from 11 for a low energy and a wide gap. First the learned potential PET-MAD-S 1.6 quenched them from the melt at a median rate of about 60 K/ps, with springs to keep hot anions from pairing. r²SCAN, in an earlier build of our DFT code, then aged each by keeping whichever of over 100 local disturbances lowered it, and r²SCAN+rVV10 relaxed it to zero stress. This record uses 2 of them.", "check_against_measurements": "This film and charge haven't been checked. In the method's main check, which it missed, singly charged ions' barriers in SiO₂ and As₂Se₃ were about a quarter too low. Six looser comparisons were from 56% too low to 31% too high, and four disputed or doubtful measurements were missed by factors of 2 to 9.", "known_errors": "Cells' barriers scatter by a median 21% of their mean. A missed chain leaves a barrier too high, and a missed site too low. Searched twice as hard from another seed, 11 barriers under 2.8 eV moved by a mean of 7% (37% at worst). Higher ones are usually too high: 11 moved by a mean of 12% (39% at worst), mostly downwards. The RPA, at r²SCAN's structures, differed from 113 full shells' barriers by a mean of 4%, and VASP's r²SCAN from 14 barriers by 1%. In cells four times as large, 9 barriers at charge +1 moved by a mean of 1.4%, and 3 other saddles weren't found again. Real films have rarer and deeper traps, and other defects, than a few small cells do.", "film_alone": {"atoms_in_a_cell": {"Ge": 36, "O": 72}, "density_g_per_cm3": 3.45, "r²SCAN_permittivity_at_Γ_as_a_median_of_three_cells": {"static": 5.12, "optical": 2.5}, "gap_at_Γ_eV": {"r²SCAN": 4.08, "r²SCAN+rVV10": 4.04, "PBEsol": 3.39, "HSE06": 5.33, "DD-PBE0": 7.73}}, "definitions": "A cell's barrier is the highest top on the lowest chain of hops found that takes the guest from its lowest site to a site at least 10 Å away, and counts from the lowest site. The search, in r²SCAN, pulled the guest from the low sites in many directions, ran elastic bands between some of them, converged the saddles that mattered, and relaxed to both sides of each. The other methods were run only at the first site and r²SCAN's one or two highest tops, so they can miss their own highest. It's that atom's own barrier, with no field and no other defect. The charge is the whole cell's, and the barrier has no correction for its images. The film's strain energy is that of its atoms as they stand, with the guest taken away, over the untouched film. Its lasting change compares the last site with the first, each emptied and relaxed. Two of the film's atoms count as bonded up to 0.33 Å over their covalent radii's sum, unless both are Si, Ge, B or P and they share two or more N, O or C neighbours. A bond is listed as broken or made only if their distance also changes by over 0.5 Å, and a metal's contacts with metals, Si or Ge aren't listed.", "this_charge's_mean_energy_over_the_stablest_at_mid-gap_eV": {"r²SCAN": 0.0, "HSE06": 0.0}, "mean_barrier_eV": {"r²SCAN": 4.98, "r²SCAN+rVV10": 4.9, "PBEsol": 4.34, "HSE06": 5.27, "DD-PBE0": 5.71}, "methods_spread_percent_of_r²SCAN's": 28, "methods_agree_on_the_cells'_order": true, "rates": {"about": "log₁₀ of the rate a second of such a move, from each method's mean barrier, with an assumed prefactor of 10¹³ a second, no field, and the film and the charge unchanged. An error of 0.2 eV is 1.5 powers of ten at 400 °C.", "100 °C": {"r²SCAN": -54.3, "r²SCAN+rVV10": -53.2, "PBEsol": -45.6, "HSE06": -58.2, "DD-PBE0": -64.1, "r²SCAN's_slowest_and_fastest_cells": [-59.5, -49.0]}, "400 °C": {"r²SCAN": -24.3, "r²SCAN+rVV10": -23.7, "PBEsol": -19.5, "HSE06": -26.5, "DD-PBE0": -29.7, "r²SCAN's_slowest_and_fastest_cells": [-27.2, -21.4]}}, "by_cell": {"cell 1": {"search": "464 pulls (194 of them drawing together atoms of the film that had lost a bond) and 17 bands met 312 sites and 20 converged saddles, in 26,582 force calls, of which the last 7,826 gained little or nothing.", "barrier_eV": {"r²SCAN": 4.59, "r²SCAN+rVV10": 4.38, "PBEsol": 4.02, "HSE06": 5.11, "DD-PBE0": 5.53}, "r²SCAN": {"lowest_site": {"film's_bonds_changed": {"broken": {"Ge–O": 9}, "made": {"Ge–O": 6}}, "neighbours_Å": "O 1.85, O 1.87, O 1.89, O 2.11, O 2.14, O 2.25", "guest's_Bader_charge_e": 2.87, "cell's_moment_μB": 0, "lowest_empty_level": {"over_the_film's_valence_edge_eV": 3.63, "share_on_the_guest": 0.39}, "film's_strain_energy_eV": 12.43, "atoms_within_3.6_Å_of_the_guest_xyz": "O -1.31 -0.50 -1.21; O 0.29 -1.72 0.66; O -0.88 0.74 1.51; O 1.87 0.09 -0.98; O 0.11 1.83 -1.11; O 1.59 0.72 1.43; Ge 0.39 1.33 2.61; Ge 2.98 0.28 0.40; Ge 1.38 1.26 -2.59; Ge -2.99 -0.93 -1.49; Ge 0.20 -3.49 0.52"}, "highest_top": {"distance_from_the_lowest_site_Å": 5.9, "film's_bonds_changed_since_then": {"broken": {"Ge–O": 4}, "made": {"Ge–O": 7}}, "neighbours_Å": "O 1.68, O 1.93, O 2.00, O 2.28, O 2.32, O 2.62", "guest's_Bader_charge_e": 2.71, "cell's_moment_μB": 0, "lowest_empty_level": {"over_the_film's_valence_edge_eV": 3.27, "share_on_the_guest": 0.38}, "film's_strain_energy_eV": 15.31, "atoms_within_3.6_Å_of_the_guest_xyz": "O -0.93 0.90 -1.07; O -0.58 -1.75 -0.57; O 1.70 -0.18 -1.05; O -1.36 0.36 1.80; O 1.72 0.75 1.36; O 1.75 -1.71 0.95; Ge 2.93 -0.32 0.47; O 1.40 2.67 -0.94; Ge -1.63 -2.41 -1.84; O -3.36 0.88 -0.08; Ge 2.10 -2.82 -0.35; Ge 1.93 -1.01 -2.80; O 0.63 -0.06 -3.50"}, "hops": [{"top_eV": 3.47, "neighbours_at_the_top_Å": "O 1.84, O 1.85, O 1.85, O 2.04, O 2.50", "next_site_eV": 1.52, "neighbours_there_Å": "O 1.77, O 1.87, O 1.93, O 1.94, O 2.19", "guest_moves_Å": 2.8, "film's_largest_move_Å": 2.4, "lesser_sites_passed": 5}, {"top_eV": 2.3, "neighbours_at_the_top_Å": "O 1.76, O 1.89, O 1.90, O 2.00, O 2.22", "next_site_eV": 1.16, "neighbours_there_Å": "O 1.74, O 1.86, O 1.86, O 2.07, O 2.60", "guest_moves_Å": 1.1, "film's_largest_move_Å": 2.2}, {"top_eV": 3.93, "top_is": "the highest point of a pull or a band, as no saddle converged", "neighbours_at_the_top_Å": "O 1.69, O 1.94, O 1.96, O 2.16", "next_site_eV": 1.12, "neighbours_there_Å": "O 1.70, O 1.90, O 1.92, O 2.13, O 2.45, O 2.63", "guest_moves_Å": 2.4, "film's_largest_move_Å": 4.4}, {"top_eV": 4.59, "neighbours_at_the_top_Å": "O 1.68, O 1.93, O 2.00, O 2.28, O 2.32, O 2.62", "next_site_eV": 3.29, "neighbours_there_Å": "O 1.69, O 1.88, O 1.89, O 2.17, O 2.76", "guest_moves_Å": 3.0, "film's_largest_move_Å": 1.9, "lesser_sites_passed": 5}, {"top_eV": 4.17, "neighbours_at_the_top_Å": "O 1.68, O 1.87, O 1.90, O 2.19, O 2.77", "next_site_eV": 2.73, "neighbours_there_Å": "O 1.70, O 1.87, O 1.98, O 2.19, O 2.32", "guest_moves_Å": 4.0, "film's_largest_move_Å": 6.1, "lesser_sites_passed": 4}, {"top_eV": 3.7, "top_is": "the highest point of a pull or a band, as no saddle converged", "neighbours_at_the_top_Å": "O 1.69, O 1.82, O 2.10, O 2.21, O 2.32", "next_site_eV": 3.08, "neighbours_there_Å": "O 1.69, O 1.86, O 1.89, O 2.13", "guest_moves_Å": 1.2, "film's_largest_move_Å": 1.3}], "film's_bonds_changed_at_the_end": {"broken": {"Ge–O": 11}, "made": {"Ge–O": 11}}, "lasting_change_in_the_film_eV": 3.79}}, "cell 2": {"search": "412 pulls (157 of them drawing together atoms of the film that had lost a bond) and 12 bands met 300 sites and 9 converged saddles, in 22,483 force calls, of which the last 7,926 gained little or nothing.", "barrier_eV": {"r²SCAN": 5.37, "r²SCAN+rVV10": 5.42, "PBEsol": 4.67, "HSE06": 5.43, "DD-PBE0": 5.89}, "r²SCAN": {"lowest_site": {"film's_bonds_changed": {"broken": {"Ge–O": 5}, "made": {"Ge–O": 1}}, "neighbours_Å": "O 1.88, O 1.91, O 1.91, O 1.99, O 2.10, O 2.21", "guest's_Bader_charge_e": 2.92, "cell's_moment_μB": 0, "film's_strain_energy_eV": 13.09, "atoms_within_3.6_Å_of_the_guest_xyz": "O 0.34 -1.78 -0.49; O 1.87 0.25 0.26; O -0.34 -0.26 1.86; O 0.07 0.77 -1.84; O -1.99 -0.42 -0.53; O -0.77 2.05 0.26; Ge 0.57 -1.20 3.03; Ge 1.04 0.16 -3.15; Ge 0.28 -2.68 -2.00; Ge 3.03 -0.50 1.36; Ge -2.33 -1.39 -1.99; Ge -0.16 3.25 -1.27; Ge -1.66 2.59 1.70"}, "highest_top": {"distance_from_the_lowest_site_Å": 1.3, "film's_bonds_changed_since_then": {"broken": {"Ge–O": 3}, "made": {"Ge–O": 5}}, "neighbours_Å": "O 1.83, O 1.86, O 1.94, O 1.94, O 2.06", "guest's_Bader_charge_e": 2.76, "cell's_moment_μB": 0, "lowest_empty_level": {"over_the_film's_valence_edge_eV": 3.01, "share_on_the_guest": 0.41}, "film's_strain_energy_eV": 14.92, "atoms_within_3.6_Å_of_the_guest_xyz": "O -1.38 0.51 -1.08; O 1.43 1.19 0.05; O -0.54 0.30 1.84; O 1.01 -0.99 -1.33; O -0.58 -1.97 0.25; Ge -1.59 -1.43 1.78; Ge -0.06 -2.36 -1.53; Ge 0.84 -0.08 3.04; Ge 3.00 0.79 0.79; O 2.39 -0.05 2.25; Ge -2.06 -0.30 -2.54; O 0.16 -1.73 2.82; O -0.91 3.25 -0.63; O -1.40 -1.94 -2.55"}, "hops": [{"top_eV": 4.83, "top_is": "the highest point of a pull or a band, as no saddle converged", "neighbours_at_the_top_Å": "O 1.87, O 1.88, O 1.90, O 1.92, O 2.19, O 2.35", "next_site_eV": 1.87, "neighbours_there_Å": "O 1.88, O 1.89, O 1.90, O 2.14, O 2.31, Ge 2.78, O 2.83", "guest_moves_Å": 0.8, "film's_largest_move_Å": 4.3, "lesser_sites_passed": 4}, {"top_eV": 5.37, "top_is": "the highest point of a pull or a band, as no saddle converged", "neighbours_at_the_top_Å": "O 1.83, O 1.86, O 1.94, O 1.94, O 2.06", "next_site_eV": 0.63, "neighbours_there_Å": "O 1.84, O 1.86, O 2.07, O 2.07, O 2.13, O 2.17, O 2.89", "guest_moves_Å": 0.8, "film's_largest_move_Å": 1.4}, {"top_eV": 2.24, "neighbours_at_the_top_Å": "O 1.77, O 1.83, O 2.07, O 2.09, O 2.12, O 2.39", "next_site_eV": 0.99, "neighbours_there_Å": "O 1.85, O 1.86, O 1.87, O 1.89, O 2.41, O 2.62", "guest_moves_Å": 2.2, "film's_largest_move_Å": 3.5, "lesser_sites_passed": 3}, {"top_eV": 3.59, "neighbours_at_the_top_Å": "O 1.73, O 1.83, O 1.84, O 2.31", "next_site_eV": 1.22, "neighbours_there_Å": "O 1.71, O 1.89, O 1.90, O 1.93", "guest_moves_Å": 3.6, "film's_largest_move_Å": 6.1, "lesser_sites_passed": 4}, {"top_eV": 3.4, "neighbours_at_the_top_Å": "O 1.69, O 1.87, O 1.91, O 2.13", "next_site_eV": 1.51, "neighbours_there_Å": "O 1.70, O 1.88, O 1.88, O 2.31, O 2.34", "guest_moves_Å": 1.8, "film's_largest_move_Å": 2.2}, {"top_eV": 4.38, "neighbours_at_the_top_Å": "O 1.68, O 1.78, O 2.23, O 2.29", "next_site_eV": 3.45, "neighbours_there_Å": "O 1.69, O 1.81, O 2.19, O 2.29, O 2.30, O 2.47", "guest_moves_Å": 4.5, "film's_largest_move_Å": 5.7, "lesser_sites_passed": 3}], "film's_bonds_changed_at_the_end": {"broken": {"Ge–O": 6}, "made": {"Ge–O": 7, "Ge–Ge": 1}}, "lasting_change_in_the_film_eV": 2.31}}}, "doubts": ["Some of these results are doubtful; see the notes after them."], "notes_on_the_results": {"doubts": ["In cell 1 the guest leaves the film damaged, so a lower way probably exists, which may be a collective one.", "At the highest top in cell 2, in r²SCAN, r²SCAN+rVV10, PBEsol, HSE06 and DD-PBE0, an electron lies in the film, away from the guest.", "The highest top in cell 2 is the highest point of a pull or a band, as no saddle converged, so it's rough.", "In cell 2 the guest leaves the film damaged, so a lower way probably exists, which may be a collective one."]}, "run_times": ["further relaxations at one charge, in r²SCAN at the searches' cutoff, in our DFT code, 2 runs (109 atoms): 100 to 116 s each on one H100.", "a stretch of the search for hops, in r²SCAN at the searches' cutoff, in our DFT code, 5 runs (109 atoms): 383 to 2,090 s each on one H100.", "searches for saddles and their ends with a learned potential, and not DFT, 4 runs (109 atoms): 785 to 1,028 s each on one shared H100.", "bands that could complete a lower chain, in r²SCAN at the searches' cutoff, in our DFT code, 2 runs (109 atoms): 31 to 96 s each on one H100.", "single points in r²SCAN, with the search for lower states, in our DFT code, 8 runs (108 to 109 atoms): 252 to 1,777 s each on 8 vCPUs (AMD EPYC 9755).", "single points in r²SCAN, then r²SCAN+rVV10, then PBEsol, with the search for lower states, in our DFT code, 4 runs (109 atoms): 210 to 300 s each on 8 vCPUs (AMD EPYC 9755).", "single points in HSE06, then DD-PBE0, with the search for lower states, in our DFT code, 4 runs (109 atoms): 32 to 47 s each on one H100.", "relaxations of the film with the guest taken out, in r²SCAN at the searches' cutoff, in our DFT code, 2 runs (108 atoms): 745 to 878 s each on 4 vCPUs (AMD EPYC 9755)."]}